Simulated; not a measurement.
{"formula": "Ce2CoGa9Ge2", "space_group": "P4/nmm", "property": "orbital make-up of the electronic states", "method": {"name": "r²SCAN, with Löwdin's projections of the states", "program": "our DFT code", "known_error": "In our tests on 61 crystals, our DFT code and VASP agreed within 0.05 eV on a centre and 1 point on a share nine times in ten, but another choice of orbitals often changes a share by 10 to 60% of itself, and typically moves a centre by 0.1 eV, or by 0.3 for an early metal's d and 0.7 for a metal's p."}, "notes": ["Our DFT code projects the states on free atoms' orbitals, made orthogonal by Löwdin's method, and our own script averages over energy, so counts and shares are approximate.", "A shell's centre is the mean energy of the middle 80% of its filled states, over all its element's atoms, and its marks are the means around their 10% and 90% points. Its count includes its share of the bonds, so a formally empty shell has one too.", "Energies are from the Fermi level, and states are counted down to −12 eV, or −17 for Ce 5d, Ga 4s, Ga 4p, Ge 4s and Ge 4p. A shell may have gaps between its marks, so its centre is a mean and needn't be a level. Weight in a distant band can pull a mark far out, and the centre too.", "Densities of states are of both spins, and are converged to about 5%, except beside narrow peaks and in dips. Those at the Fermi level are averaged over about 0.1 eV, so beside a steep edge they take in its tail.", "The rest of the states lies in shells that aren't named, such as most elements' outer s, or in no orbital, as between the atoms. Most metals' empty p shells aren't projected on, so their neighbours' counts and shares take in part of that weight.", "The d shell of Ce is wide enough to take in part of the neighbours' states, so its weight in the filled states and at the Fermi level can be too high.", "These states are calculated without spin–orbit coupling, which would split Ce 4f.", "The remaining notes are on the crystal's structure and ground state.", "r²SCAN leaves the 4f electron of trivalent Ce at the Fermi level, which can make an insulator a metal. A partly filled 4f shell has several states in r²SCAN, and a calculation can end in one that is up to 0.1 eV per atom above the lowest. r²SCAN puts the magnetic metals Cr, Fe and Co too low in energy beside many of their compounds, so one that has been made can seem unstable, most of all where that element is among its competing phases.", "r²SCAN can give a metal moments that are too large, or that the real one lacks, and can choose the wrong order."], "values": {"filled_shells": {"Ce 5d": {"electrons_per_atom": 2.4, "centre_eV": -2.93, "lower_mark_eV": -8.0, "upper_mark_eV": -0.6}, "Ce 4f": {"electrons_per_atom": 1.1, "centre_eV": -0.5, "lower_mark_eV": -2.0, "upper_mark_eV": -0.1}, "Co 3d": {"electrons_per_atom": 8.0, "centre_eV": -1.6, "lower_mark_eV": -3.2, "upper_mark_eV": -0.7}, "Ga 4s": {"electrons_per_atom": 1.1, "centre_eV": -6.4, "lower_mark_eV": -9.8, "upper_mark_eV": -2.4}, "Ga 4p": {"electrons_per_atom": 2.0, "centre_eV": -3.47, "lower_mark_eV": -8.6, "upper_mark_eV": -0.6}, "Ge 4s": {"electrons_per_atom": 1.3, "centre_eV": -8.35, "lower_mark_eV": -10.7, "upper_mark_eV": -3.6}, "Ge 4p": {"electrons_per_atom": 2.5, "centre_eV": -3.05, "lower_mark_eV": -7.1, "upper_mark_eV": -0.9}}, "states_at_the_fermi_level_per_eV_per_atom": 0.53, "mean_states_per_eV_per_atom_in_ranges_from_the_fermi_level": {"−1.5 to 0 eV": 0.68, "−0.3 to 0 eV": 0.57, "0 to 0.3 eV": 0.65, "0 to 1.5 eV": 1.3}, "shares_at_the_fermi_level_percent": {"Ce 4f": 37, "Ga 4p": 32, "Ce 5d": 11, "Co 3d": 8, "Ge 4p": 5, "Ga 4s": 4, "Ge 4s": 1, "the rest": 2}, "states_at_the_fermi_level_per_eV_per_atom_of_its_element": {"Ce 5d": 0.41, "Ce 4f": 1.37, "Co 3d": 0.6, "Ga 4s": 0.034, "Ga 4p": 0.26, "Ge 4s": 0.033, "Ge 4p": 0.17}}, "structure": {"origin_choice": 2, "cell": {"a": 5.937, "c": 14.895}, "sites": [["Ce", "4f", 0.75, 0.25, 0.2449], ["Co", "2a", 0.75, 0.25, 0], ["Ga", "2c", 0.25, 0.25, 0.3472], ["Ga", "8j", 0.0141, 0.0141, 0.9151], ["Ga", "8j", 0.0297, 0.0297, 0.5838], ["Ge", "2c", 0.25, 0.25, 0.1829], ["Ge", "2c", 0.25, 0.25, 0.7689]], "relaxed_in": "r²SCAN", "starting_structure": "a measured one from the Crystallography Open Database"}, "ground_state": {"method": "r²SCAN", "program": "our DFT code", "energy_above_hull_meV_per_atom": 40, "magnetic_order": "antiferromagnetic"}, "notes_on_the_results": {"notes": ["Within 1.5 eV of the Fermi level the density of states, per eV and atom and averaged over about 0.1 eV, is highest (1.73) at +0.50 eV. Within 1.5 eV of the Fermi level it is lowest (0.52) at +0.05 eV."]}, "run_times": {"this_property": ["Our DFT code, r²SCAN single point with density of states (56 atoms, 108 k-points, 363-point k-mesh for the density of states, spin-polarised): 21 min on 16 vCPUs (AMD EPYC)."]}}